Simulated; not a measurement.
{"formula": "La3PdZn3", "space_group": "Imm2", "property": "plasma frequency and Fermi velocity", "method": {"name": "r²SCAN", "program": "The DFT code and BoltzTraP2 26.3.1", "known_error": "In our tests on 28 metals, its plasma frequencies missed the measured ones by 13% in the median and were mostly too high, most of all in the magnets Fe and FeSn, at 1.7 and 2.6 times the measured."}, "notes": ["BoltzTraP2 interpolated the bands from 498 irreducible k-points. The sums over the Fermi surface are at 300 K, without spin–orbit coupling. The plasma frequency is Drude's, unscreened. All electrons are taken to have one mean free path λ, which isn't calculated. Correlations that make electrons heavier are left out.", "These are the figures of the magnetic order that is given, and can change much with that order."], "caution": "The crystal's structure or ground state is in some doubt; see the notes after the results.", "values": {"plasma_frequency_eV": 2.69, "rms_fermi_velocity_1e5_m_per_s": 2.6, "resistivity_times_mean_free_path_1e-16_ohm_m2": 19.7, "lowest_plasma_frequency_eV": 2.08, "highest_plasma_frequency_eV": 3.08, "resistivity_times_mean_free_path_along_best_axis_1e-16_ohm_m2": 15.2, "resistivity_times_mean_free_path_along_worst_axis_1e-16_ohm_m2": 29.2, "spin_polarisation_of_current_percent": -8}, "structure": {"cell": {"a": 3.891, "b": 4.547, "c": 19.943}, "sites": [["La", "2a", 0, 0, 0], ["La", "2a", 0, 0, 0.372], ["La", "2b", 0, 0.5, 0.1781], ["Pd", "2b", 0, 0.5, 0.6168], ["Zn", "2a", 0, 0, 0.5462], ["Zn", "2a", 0, 0, 0.817], ["Zn", "2b", 0, 0.5, 0.7483]], "relaxed_in": "r²SCAN", "starting_structure": "a calculated one from the Alexandria database"}, "ground_state": {"method": "r²SCAN", "program": "dft", "energy_above_hull_meV_per_atom": 37, "magnetic_order": "ferromagnetic", "kind_of_order_is_decided_in_this_method": false}, "notes_on_the_results": {"notes": ["The plasma frequency is 3.08 eV along b, 2.81 along a and 2.08 along c, with a root mean square of 2.69.", "The resistivity times λ is 15.2 × 10⁻¹⁶ Ω m² along b, 19.2 along a and 29.2 along c, with a harmonic mean of 19.7.", "The mean plasma frequency is 1.83 eV for the majority spin and 1.97 eV for the minority spin, which add in squares. In these sums the two spins have 0.56 and 0.47 states per eV and atom, with root-mean-square velocities of 2.39 and 2.83 × 10⁵ m/s. With one relaxation time, the current's spin polarisation is 8%, in favour of the minority spin.", "The remaining notes are on the crystal's structure and ground state.", "The magnetic order is undecided, since a rougher run with opposed spins, which are slight within the atomic spheres, ended near or below parallel spins and wasn't followed up. DFT often gives a metal weak moments that the real one lacks, so this one's may not be real."]}, "run_times": {"this_property": ["r²SCAN single point with band energies, 5 runs (7 atoms, 560 k-points, spin-polarised): from 33 s (bands at 76 k-points) to 79 s (bands at 320 k-points) on 16 vCPUs (AMD EPYC), summing to 5.5 min.", "BoltzTraP2, band interpolation and Boltzmann transport, 3 runs (7 atoms): from 5 s (13 bands, 76 irreducible k-points) to 7 s (15 bands, 498 irreducible k-points) on 4 vCPUs (AMD EPYC), summing to 18 s.", "Together these used 89 vCPU-minutes."]}}